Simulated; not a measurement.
{"formula": "InVCl2F", "space_group": "P4/mmm", "property": "magnetocrystalline anisotropy and orbital moments", "method": {"name": "r²SCAN with spin–orbit coupling, in the projected form, by second variation", "program": "dft", "known_error": "On insulators with first-row d³ or high-spin d⁵ ions in our tests, it missed the measured anisotropy by up to 0.35 meV per magnetic atom. On eight of those in the DFT code, second variation missed by up to 0.13 meV, which was half of that crystal's measured value, and gave the wrong sign for one with a tiny anisotropy. r²SCAN has no unique form for spins that can tilt. On 60 random magnets with small cells, in the DFT code but with older PAW data and coarser k-meshes, the spin–orbit part in its multicollinear form, which we trust less, differed from the projected form's by a median of 21%, and had the other sign for 6. In the projected form, second variation came within 10% of self-consistent runs for 56 of the 58 of those that had both."}, "notes": ["Spin–orbit coupling is added to the collinear state by second variation. In r²SCAN the spin moments within atomic spheres are V ±2.19 μB. This calculation leaves out the U, so its moments and gap differ from the ground state's. Without spin–orbit coupling, and on a rough k-mesh, the gap is about 1.4 eV.", "The anisotropy is for 0 K, and includes the dipolar energy. We haven't tested the orbital moments against measurements.", "The remaining notes are on the crystal's structure and ground state.", "In our tests on five chlorides and bromides, the gap in r²SCAN with a U was up to 1.5 eV too narrow. We have tested no fluoride, whose gap may be several eV too narrow.", "r²SCAN+U can choose the wrong magnetic order, or give one to a crystal that really has none."], "caution": "Some of these results are doubtful; see the notes after them.", "values": {"anisotropy_constant_MJ_per_m3": -0.039, "anisotropy_energy_meV_per_magnetic_atom": -0.025, "easy_plane_at_right_angles_to": "c", "direction_is_clear_of_the_known_error": false, "orbital_moments_μB": {"spins along c": {"V": -0.027}, "spins along a": {"V": -0.027}}}, "structure": {"cell": {"a": 5.083, "c": 4.082}, "sites": [["In", "1a", 0, 0, 0], ["V", "1d", 0.5, 0.5, 0.5], ["Cl", "2e", 0, 0.5, 0.5], ["F", "1c", 0.5, 0.5, 0]], "relaxed_in": "r²SCAN+U (U = 1 eV on V)", "starting_structure": "a calculated one from the Alexandria database"}, "ground_state": {"method": "r²SCAN+U", "program": "dft", "energy_above_hull_meV_per_atom": 66, "magnetic_order": "antiferromagnetic"}, "notes_on_the_results": {"notes": ["In the calculated order, spins are opposed in all of the V–V pairs at 4.08 Å and in all at 5.08 Å. The real crystal's pattern can be another.", "The spins come out lying in the plane at right angles to c. Along c they cost 0.0255 meV per magnetic atom more, so K = −0.0387 MJ/m³, to within about 0.0001 from the k-points and their smearing. K is less than semilocal functionals usually miss by in an insulator, so which direction is easier isn't settled.", "In meV per magnetic atom, the energy along a less that along c is made of −0.0215 from spin–orbit coupling in second variation and −0.0039 from the dipolar fields between the atoms (without a sample's shape). Half the change in each element's spin–orbit energy is In −0.0059, V −0.0110, Cl −0.0010, F −0.0036. That splits what two elements cause together equally between them, and would add up to the first part if second order were exact.", "Orbital moments are means over a site's atoms, projected on orthogonalised (Löwdin) atomic orbitals, in second variation, and positive where parallel to the atom's spin.", "The dipolar part is summed over the spin density of the run without spin–orbit coupling. It leaves out each atom's field on itself, taking an atom to be all the points that lie nearest to it. With touching spheres as the atoms, it would be −0.0132 meV per magnetic atom, in place of −0.0039.", "In its projected form, r²SCAN sees the spin density only along the direction that is being tested, so a tilt of the spins away from that direction has no exchange field.", "The finest k-mesh has 600 points, with a smearing of 0.05 eV. The directions are compared by their free energies at that smearing. The PAW data and the cutoff, of 627 eV, are the defaults of the DFT code."]}, "run_times": {"this_property": ["r²SCAN single point (10 atoms, 75 k-points, spin-polarised): 9 s on 4 vCPUs (Intel Xeon).", "NumPy and SciPy, dipolar sum over the spin density: 5 s on 4 vCPUs (Intel Xeon).", "r²SCAN single point with force-theorem magnetic anisotropy, continued from the converged state (10 atoms, 75 k-points, 600-point k-mesh for the non-self-consistent bands, spin-polarised): 93 s on 4 vCPUs (Intel Xeon).", "Together these used 7.1 vCPU-minutes."]}}